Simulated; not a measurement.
{"property": "how strain changes a point defect's energies", "host": "rock-salt TiN", "formula": "TiN", "defect": "F on a site of N", "symbol": "F_N", "method": "Plane-wave PAW DFT, in a supercell of 128 sites with 6×6×6 k-points, Methfessel–Paxton smearing of 0.2 eV and the defect's own symmetry, at 0 K and without vibrations, dispersion or spin–orbit coupling. It started on that site and was rattled and relaxed, and no other site was searched. PBEsol relaxed the atoms to 0.005 eV/Å without strain, and to 0.01 at each strain of the series. r²SCAN and RPBE each moved the atoms again, without strain. Each method has its own lattice and elastic constants, and its cutoff's middle is 510 eV in PBEsol, 570 eV in r²SCAN and 510 eV in RPBE. Each relaxed cell was searched for lower electronic states of that symmetry. A strained one starts from the unstrained structure and magnetic order, so another form may come lower under strain. Dipoles come from the stress less the perfect supercell's, averaged over the defect's own symmetry.", "known_error": "On about 4×4×4 k-points the main method (PBEsol, or RPBE in Fe, Co and Ni) missed 63 measured volumes of solutes and vacancies in elemental metals by just over 25% of their mean size on average, with every clear sign right, which narrowly fails a mark that was set beforehand. It was worst in iron and for both vacancies that were checked, whose contractions came out about twice the measured ones. No compound was checked. The series' departures from straight lines depend on the k-mesh, and are unsure.", "definitions": "Strain and stress are positive in tension. The conventional cell's a lies along x and its b in the plane of x and y, and tensors are listed as xx, yy, zz, yz, xz and xy. The elastic dipole is minus the formation energy's slope in the strain, with the atoms' chemical potentials fixed. The relaxation volume is that energy's slope in the pressure, where 1 Å³ is 6.24 meV/GPa. It's the crystal's change of volume at a fixed number of sites. An atom's listed neighbours are only its nearest, and may leave out bonds that are over about a tenth longer. Under biaxial strain the crystal is a film on the named plane with a free face, and under uniaxial stress a bar along the named direction with free sides, both by linear elasticity.", "notes": [], "host_crystal": {"space_group": "Fm-3m", "a_b_c_Å": {"PBEsol": [4.204, 4.204, 4.204], "r²SCAN": [4.232, 4.232, 4.232], "RPBE": [4.274, 4.274, 4.274]}, "volume_per_atom_Å3": {"PBEsol": 9.29, "r²SCAN": 9.47, "RPBE": 9.76}, "bulk_modulus_GPa": {"PBEsol": 301, "r²SCAN": 296, "RPBE": 262}, "elastic_constants_in_PBEsol_GPa": {"C11": 644, "C12": 129, "C44": 173}}, "structure_in_PBEsol": {"point_group_within_0.04_Å": "m-3m", "in_words": "One F has 6 Ti at 2.29 Å, and lies on a site of N, which in the perfect crystal has 6 neighbours at a mean 2.10 Å.", "nearest_atoms_Å": ["F 0.00 0.00 0.00", "Ti -2.29 0.00 0.00", "Ti 0.00 0.00 -2.29", "Ti 0.00 2.29 0.00", "Ti 0.00 -2.29 0.00", "Ti 0.00 0.00 2.29", "Ti 2.29 0.00 0.00"]}, "Bader_charges_and_volumes_in_PBEsol": "F -0.88 e and 9.9 Å³; the perfect host's N -1.73 e and 10.8 Å³; the perfect host's Ti +1.73 e and 7.8 Å³", "elastic_dipole_eV": {"PBEsol": [8.1, 8.1, 8.1, 0.0, 0.0, 0.0], "r²SCAN": [8.1, 8.1, 8.1, 0.0, 0.0, 0.0], "RPBE": [8.9, 8.9, 8.9, 0.0, 0.0, 0.0]}, "relaxation_volume_Å3": {"PBEsol": 4.3, "r²SCAN": 4.4, "RPBE": 5.5}, "slopes_of_the_formation_energy": {"meV_per_%_of_biaxial_strain": {"(0 0 1)": {"PBEsol": -129, "r²SCAN": -127, "RPBE": -138}}, "meV_per_%_of_strain_under_uniaxial_stress": {"[1 0 0]": {"PBEsol": -54, "r²SCAN": -52, "RPBE": -56}}}, "agreement_of_the_methods": "Each of the defect's volumes and slopes has 3 methods. Of the 3 that aren't close to zero, they agree on every sign, and their range is a median 8% of the largest size.", "series_in_PBEsol": {"hydrostatic_pressure": {"volume_change_%": [-1.5, 0.0, 1.5], "pressure_GPa": [4.67, 0.0, -4.36], "defect": {"change_in_formation_energy_meV": [119, 0, -123], "mean_distance_from_F_to_its_6_nearest_Ti_Å": [2.268, 2.285, 2.302]}}, "biaxial_strain_on_(0 0 1)": {"strain_%": [-2.0, -1.0, 0.0, 1.0, 2.0], "stress_GPa": [-16.43, -7.69, 0.0, 6.76, 12.67], "volume_change_per_unit_strain": 1.6, "defect": {"change_in_formation_energy_meV": [248, 127, 0, -130, -269], "mean_distance_from_F_to_its_6_nearest_Ti_Å": [2.251, 2.268, 2.285, 2.303, 2.321]}}, "uniaxial_stress_along_[1 0 0]": {"strain_%": [-1.0, 0.0, 1.0], "stress_GPa": [-6.35, 0.0, 5.67], "volume_change_per_unit_strain": 0.67, "defect": {"change_in_formation_energy_meV": [54, 0, -54], "mean_distance_from_F_to_its_6_nearest_Ti_Å": [2.278, 2.285, 2.293]}}}, "run_times": ["PBEsol relaxation, in the DFT code (128 atoms): 46 s on 32 vCPUs (AMD EPYC).", "PBEsol relaxation and search for lower states of the perfect supercell, in the DFT code (128 atoms): 64 s on 32 vCPUs (AMD EPYC).", "PBEsol relaxation and search for lower states, in the DFT code (128 atoms): 621 s on 32 vCPUs (Intel Xeon).", "PBEsol relaxations and searches for lower states under strain of the perfect supercell, in the DFT code, 3 runs (128 atoms): 137 to 483 s each on 32 vCPUs (AMD EPYC).", "PBEsol relaxations and searches for lower states under strain, in the DFT code, 3 runs (128 atoms): 731 to 1,496 s each on 32 vCPUs (AMD EPYC, Intel Xeon).", "r²SCAN relaxation and search for lower states of the perfect supercell, in the DFT code (128 atoms): 95 s on 32 vCPUs (AMD EPYC).", "r²SCAN relaxation and search for lower states, in the DFT code (128 atoms): 464 s on 32 vCPUs (Intel Xeon).", "RPBE relaxation and search for lower states of the perfect supercell, in the DFT code (128 atoms): 60 s on 32 vCPUs (AMD EPYC).", "RPBE relaxation and search for lower states, in the DFT code (128 atoms): 246 s on 32 vCPUs (Intel Xeon)."]}